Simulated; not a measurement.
{"formula": "Y3SiS2", "space_group": "Immm", "property": "electric field gradients and quadrupole couplings", "method": {"name": "r²SCAN", "program": "dft", "known_error": "In our tests on 74 crystals, 83 quadrupole couplings of various elements lay typically 10% from the measured ones, and within 25% four times in five, though small ones can be far off."}, "notes": ["The gradients are for atoms at rest. Vzz is the tensor's principal value of largest size. A coupling is the size of eQVzz/h, for the isotope's tabulated quadrupole moment Q (Stone, IAEA, INDC(NDS)-0833, 2021). A site's number counts its element's sites in the structure's order."], "caution": "Some of these results are doubtful; see the notes after them.", "structure": {"cell": {"a": 4.006, "b": 5.639, "c": 12.016}, "sites": [["Y", "2a", 0, 0, 0], ["Y", "4i", 0, 0, 0.336], ["Si", "2d", 0.5, 0, 0.5], ["S", "4j", 0.5, 0, 0.1675]], "relaxed_in": "r²SCAN", "starting_structure": "a calculated one from the Materials Project"}, "values": {"sites": {"Y1": {"Vzz_1e21_V_per_m2": -9.75, "asymmetry": 0.04}, "Y2": {"Vzz_1e21_V_per_m2": 4.39, "asymmetry": 0.27}, "Si": {"Vzz_1e21_V_per_m2": 0.66, "asymmetry": 0.28}, "S": {"Vzz_1e21_V_per_m2": 0.66, "asymmetry": 0.68, "Vzz_axis": "along a", "isotope": "33S", "quadrupole_coupling_size_MHz": 1.11, "highest_NQR_line_MHz": 0.597}}}, "ground_state": {"method": "r²SCAN", "program": "dft", "energy_above_hull_meV_per_atom": 0, "magnetic_order": "none"}, "notes_on_the_results": {"notes": ["At S, a coarser mesh of k-points changes the gradient by 5%.", "By Löwdin's projections, S's p orbital along the axis of Vzz holds 1.59 electrons, and the two across it 1.59 each on average. These counts move charge from anions to cations, so they compare only between sites with like neighbours, and to about 0.03 electron. In our tests an imbalance of under 0.2 electron followed the gradient poorly.", "At Y1, Y2 and Si, a coarser mesh of k-points may change the gradient by up to a quarter, or by 0.04 × 10²¹ V/m² where it is small."]}, "run_times": {"this_property": ["r²SCAN single point with electric field gradients, 2 runs (6 atoms): 7 s (1,536 k-points) and 9 s (3,000 k-points) on 16 vCPUs.", "r²SCAN single point (6 atoms, 648 k-points): 7 s on 4 vCPUs (AMD EPYC).", "Together these used 4.7 vCPU-minutes."]}}